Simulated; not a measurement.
{"formula": "SrGa2Si2O8", "space_group": "C2/c", "property": "point defect", "of": {"defect": "Sr vacancy"}, "method": {"name": "r²SCAN supercell at one k-point, searched from several starting structures in PBEsol, corrected for its size, and set against HSE06's band edges", "program": "VASP 6.6.1, with our DFT code for the band edges and the permittivity, and pydefect 0.10.1 for the correction"}, "notes": ["Charges from +2 to −2 were calculated, in a supercell of 104 atoms whose images lie 11.8 Å apart. There, at one mean-value k-point, away from Γ, VASP relaxed 38 defect structures with PBEsol, and then, with r²SCAN, the best at each charge that the defect held. A relaxation stops, often at its first step in the second functional, once it is predicted to gain under 4 meV more in the first or 8 meV in the second, and that gain is counted. One that runs out of steps may have up to 50 meV left. The size correction (after Kumagai and Oba) uses a static permittivity of 5.7 to 10.9 by axis.", "The remaining notes are on the crystal's structure and ground state.", "A real form can lie above another if it is made at high pressure or temperature. DFT can also misrank two forms, as r²SCAN puts rutile above anatase, and hcp Co above bcc.", "The gap in r²SCAN is typically 20 to 30% too narrow, by our tests."], "caution": "Some of these results are doubtful; see the notes after them.", "values": {"stable_charges": null, "transition_levels": null, "formation_energy_with_fermi_level_at_valence_band_top_eV": null, "formation_energy_with_fermi_level_in_mid_gap_eV": null}, "structure": {"cell": {"a": 13.253, "b": 13.169, "c": 8.504, "beta": 99.93}, "sites": [["Sr", "8f", 0.1842, 0.2463, 0.1993], ["Ga", "8f", 0.0799, 0.3735, 0.5242], ["Ga", "8f", 0.1301, 0.0713, 0.8804], ["Si", "8f", 0.0792, 0.1396, 0.508], ["Si", "8f", 0.1444, 0.4215, 0.9021], ["O", "8f", 0.0439, 0.1339, 0.9973], ["O", "8f", 0.059, 0.3743, 0.9977], ["O", "8f", 0.1076, 0.2503, 0.4405], ["O", "8f", 0.1189, 0.0647, 0.3795], ["O", "8f", 0.1356, 0.4568, 0.392], ["O", "8f", 0.1414, 0.1267, 0.6884], ["O", "8f", 0.1474, 0.3712, 0.729], ["O", "8f", 0.2503, 0.3751, 0.0061]], "relaxed_in": "r²SCAN", "starting_structure": "a measured one from the Crystallography Open Database"}, "ground_state": {"method": "r²SCAN", "program": "our DFT code", "energy_above_hull_meV_per_atom": 19, "magnetic_order": "none"}, "notes_on_the_results": {"notes": ["The band edges are HSE06's, by our DFT code, 5.9 eV apart. Aligned by the mean electrostatic potential, HSE06's valence-band top lies 0.83 eV below r²SCAN's, and its conduction-band bottom 0.37 eV above r²SCAN's, whose gap is 4.66 eV with the supercell's settings. Unless it is said below, a deep level stays put while those edges move, so its depth changes by that edge's shift.", "The defect's levels aren't settled, since at a charge of +2 and 0 the whole cell rearranged. Started from the same rearrangement, the perfect supercell gains nothing that matters in PBEsol, so the rearrangement is the defect's own, and reaches too far for this cell.", "The study goes on without counting those runs of the defect, so none of the numbers below is settled. As the Fermi level rises through the gap, the defect's charge goes from 0 to −1, then −2. (0/−1) isn't settled: at a charge of 0, a state that holds its hole may be missing. (−1/−2) lies 2.23 eV above the valence-band top and 3.63 eV below the conduction-band bottom: its hole traps itself on a pair of O that were 2.48 Å apart. That comes from the closed shell's own orbital, counted from the band edge, which avoids the self-interaction that spreads such a carrier. This level moves with that edge, so HSE06's shift is no part of its depth. It isn't known whether the defect can turn positive.", "At a charge of −2, its 7 nearest O (at first 2.44 to 2.88 Å away) move by up to 0.7 Å outwards. At a charge of −1 the defect has the trapped hole. It is shared by two O, which close from 2.48 to 2.29 Å and hold 54% and 39% of its orbital.", "Formation energy, not settled: 2.34 eV with the Fermi level in mid-gap (5.71 eV or less at the valence-band top and −3.53 eV at the conduction-band bottom), under the conditions of growth that favour the defect most, with a chemical potential, counted from the element at 0 K, of −6.28 eV for Sr, in equilibrium with O₂ gas at 1000 K and 1 bar, solid Ga₂O₃ from the Materials Project and solid SiO₂ from the Materials Project. Under the conditions that favour it least, it costs 2.44 eV more. Where the energy is below zero, the defect would form until it had moved the Fermi level.", "At a charge of −1 the defect can capture an electron from the conduction-band bottom, which frees 3.63 eV. Its luminescence isn't settled, since its levels aren't, so these numbers are only for information. The atoms then move, by 7.9 amu^½ Å in mass-weighted distance, and give 1.65 eV to phonons, so the emission peaks at 1.98 eV. Of that relaxation, 0.47 eV is the correction for the cell's size, mostly for the ions' polarisation beyond it. The motion and its forces are only those within the cell. By the forces that set off that motion, the phonons' mean energy is 70 meV, and so the Huang–Rhys factor is 23. That makes the band 0.80 eV wide at half its height in the cold, and 0.86 eV at 300 K. The two states' parabolas cross 0.59 eV up, which is the classical barrier to capture without light. Any error in HSE06's gap passes into these energies.", "At a charge of +2 and 0 at least one starting structure didn't settle, or rearranged the whole cell, and is left out. At a charge of 0 or above, the vacancy's holes can bond the anions around it in many ways. So further starting structures brought those anions together, or moved one towards the empty site. The most promising new structures, if any, were also relaxed in r²SCAN, and count where it finds them clearly lower. A still lower one isn't ruled out.", "These further numbers aren't settled. States at a charge of +2 and 0 aren't counted, since the whole cell rearranged. If they are counted, then by r²SCAN's own states, at +2, +1, 0, −1 and −2, without the trapped one, (+2/−2) lies 1.21 eV above the valence-band top, the metastable (0/−1) lies 1.48 eV above the valence-band top and the uncounted state at a charge of 0 misses being stable by 0.34 eV. A carrier in a wide orbital is counted from its band edge there, and moves with it from r²SCAN to HSE06. The energy of so spread a hole depends on the cell. At its one k-point, the perfect crystal's highest filled level lies 0.02 eV below the valence-band top.", "The remaining notes are on the crystal's structure and ground state.", "The crystal lies 19 meV per atom above another structure of this formula, one from the Materials Project in space group P2_1/c."], "on_the_method": {"known_error": "This sort of defect wasn't checked systematically, but donors' levels deeper than 0.1 eV were 0.4 eV from measured ones on average, and anion vacancies' 0.6 eV; formation energies were 0.5 eV off for Schottky and Frenkel pairs, nearly all in halides, and a like calculation of neutral oxygen vacancies was 0.8 eV off."}}, "run_times": {"this_property": ["Our DFT code, r²SCAN single point (52 atoms, 18 k-points): 10 s on 16 vCPUs (AMD EPYC).", "Our DFT code, HSE06 single point (52 atoms, 8 k-points): 2.1 min on 32 vCPUs (AMD EPYC).", "Our DFT code, r²SCAN single point with band energies (52 atoms, 36 k-points, bands at 4 k-points): 16 s on 16 vCPUs (AMD EPYC).", "Our DFT code, r²SCAN DFPT Γ-point phonons, permittivity and Born charges with their ground state (52 atoms, 18 k-points, further k-points of its own for the field's response): 3.8 min on 16 vCPUs (AMD EPYC).", "pydefect, finite-size charge corrections, 35 runs: 2 to 4 s each on 4 vCPUs, summing to 82 s.", "Its runs, timed or not, include those on the perfect crystal, and any on an element, but not those behind its hull of competing phases."]}}